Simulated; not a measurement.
{"formula": "Ba2Pt6GaSn", "space_group": "C2/m", "property": "optical response and colour of a metal", "method": {"name": "r²SCAN", "program": "dft", "known_error": "In our tests on 21 metals, its reflectance near 633 nm missed the measured one by 4 percentage points in the median, but by 19 to 28 in copper, TiN and AuAl₂, and in an earlier test by 38 in VN."}, "notes": ["The spectrum is that of independent particles, without local fields or spin–orbit coupling. The free electrons' damping isn't calculated, but taken as 0.1 eV. The transitions between bands are smeared by 0.1 eV, and their lifetimes, which would smooth peaks and dips, are left out.", "A reflectance is a flat surface's at normal incidence, and the colour is that of its mirror reflection in daylight. They and ε are means over polarisations. The film is free-standing and has that mean ε, and the sunlight is AM1.5G. The sphere is far smaller than the wavelength, and a value for a range is a mean over photon energy. The dip is the lowest clear local minimum from 390 to 750 nm, and its place is only rough.", "The lowest plasmon is taken as the first energy at which ε₁ rises through zero with an ε₂ under 2, or under 5 if that zero is sharp. The strongest peak of energy loss can lie far higher. Over 8 eV ε₁ often grazes zero, so the plasmon can be many eV wide, and another zero could have counted. Its energy hasn't been tested against measurement."], "values": {"unscreened_plasma_energy_of_free_electrons_eV": 2.91, "least_unscreened_plasma_energy_over_polarisations_eV": 2.18, "polarisation_of_plasmon_and_onset": "in the direction in which the crystal conducts best", "lowest_plasmon_eV": 11.32, "interband_onset_eV": null, "reflectance_percent": {"450 nm": 55, "550 nm": 52, "633 nm": 52, "650 nm": 52}, "permittivity_at_633_nm": {"ε1": 2.6, "ε2": 20}, "dip_in_reflectance": {"wavelength_nm": 740, "reflectance_percent": 51}, "interband_ε2": {"0.5 eV": 50, "0.75 eV": 35, "1 eV": 23, "1.25 eV": 22, "1.5 eV": 21, "2 eV": 20, "3 eV": 12, "5 eV": 4.9}, "colour_CIELAB": {"L*": 77, "a*": 2, "b*": -2, "C*": 3}, "sunlight_absorbed_by_an_opaque_piece_percent": 46, "daylight_through_a_10_nm_film_percent": 24, "width_of_hyperbolic_range_eV": 0.0, "absorption_of_a_small_sphere_in_water_um2_per_um3": {"400 to 700 nm": 16, "700 to 1350 nm": 5.8}, "mean_interband_ε2_from_800_to_2500_nm": 29}, "structure": {"cell": {"a": 12.62, "b": 5.632, "c": 8.649, "beta": 131.55}, "sites": [["Ba", "4i", 0.2549, 0, 0.6989], ["Pt", "4i", 0.2468, 0, 0.1119], ["Pt", "8j", 0.0302, 0.2457, 0.7848], ["Ga", "2a", 0, 0, 0], ["Sn", "2d", 0, 0.5, 0.5]], "relaxed_in": "r²SCAN", "starting_structure": "a calculated one from the Alexandria database"}, "ground_state": {"method": "r²SCAN", "program": "dft", "energy_above_hull_meV_per_atom": 55, "magnetic_order": "none"}, "notes_on_the_results": {"notes": ["The free electrons' plasma energy is 2.91 eV (3.5 along b, 2.9 at 15° from c and 2.2 at 27° from a). The plasmon is given for light polarised in the direction in which the crystal conducts best. That polarisation's ε₁ first rises through zero at 1.27 eV, but with an ε₂ of 20 that is too damped to count as a plasmon. The lowest zero that is sharp, or has little loss, is the plasmon at 11.32 eV.", "For light polarised in the direction in which the crystal conducts best, the ε₂ of the transitions between bands is already over 1 at 0.3 eV, the lowest energy that is looked at, so no onset is given. A clear window, in which it stays under 1 just above the plasmon, is looked for only where the plasmon lies under 5 eV.", "At 633 nm, by axis, ε is −0.61 + 20i along b, 1.9 + 20i at 25° from c and 6.4 + 21i at 16° from a. Depending on the polarisation, the reflectance runs from 51 to 54%, a contrast of 3 points.", "The absorption of a small sphere of it in water has no strong, clear peak between 0.5 and 5 eV, but rises to 72 μm² per μm³ by 5 eV. The sphere's plasmon needs ε₁ near −3.5 and a small ε₂.", "From 4.74 eV to 6.12 eV, ε₁ is negative for one polarisation and positive for another, and that is the widest of several such stretches. But to count as hyperbolic it has to be larger in size than ε₂ in both, and no such range is 0.05 eV wide. Within that stretch it comes nearest at 5.12 eV, where ε is −0.74 + 5.7i at 11° from c and 0.61 + 4.7i at 30° from a."]}, "run_times": {"this_property": ["r²SCAN single point with independent-particle optics (10 atoms, 288 k-points, 144-point k-mesh for the optics, 184 bands, k·p interpolation between the k-points): 61 s on 16 vCPUs (AMD EPYC)."]}}